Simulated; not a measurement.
{"formula": "La4Bi2SbTe", "space_group": "P2/m", "property": "Mössbauer parameters", "of": {"nucleus": "121Sb"}, "method": {"name": "r²SCAN+rVV10", "program": "dft", "known_error": "In our tests its isomer shifts missed 16 measured ones by 0.5 mm/s on average, and its quadrupole couplings missed 83 measured ones of various elements, three of them Sb's, by 10% in the median."}, "notes": ["The parameters are for atoms at rest. Velocities are for the γ ray of 37.13 keV. The coupling is eQVzz, for the ground level's tabulated quadrupole moment Q of −543 mb (Stone, IAEA, INDC(NDS)-0833, 2021).", "The isomer shift is against InSb, from the density at the nucleus by a straight line that is fitted to the measured shifts of 16 sites. In our tests that line put InSb itself at +0.47 mm/s, and not at zero. How well it ranks similar crystals hasn't been tested.", "Spin–orbit coupling is left out, which can move the gradients at and beside Bi, Sb and Te. In our tests it moved some heavy elements' by next to nothing, and Bi's in Bi₂Se₃ by over half."], "structure": {"cell": {"a": 8.028, "b": 4.642, "c": 8.036, "beta": 109.47}, "sites": [["La", "2m", 0.2522, 0, 0.7542], ["La", "2n", 0.2493, 0.5, 0.2459], ["Bi", "1a", 0, 0, 0], ["Bi", "1f", 0, 0.5, 0.5], ["Sb", "1e", 0.5, 0.5, 0], ["Te", "1g", 0.5, 0, 0.5]], "relaxed_in": "r²SCAN+rVV10", "starting_structure": "a calculated one from the Alexandria database"}, "values": {"sites": {"Sb": {"isomer_shift_mm_per_s": 1.13, "quadrupole_coupling_mm_per_s": -0.66, "Vzz_1e21_V_per_m2": 1.5, "asymmetry": 0.7, "Vzz_axis": "along c"}}}, "ground_state": {"method": "r²SCAN+rVV10", "program": "dft", "energy_above_hull_meV_per_atom": 4, "magnetic_order": "none"}, "notes_on_the_results": {"notes": ["By Löwdin's projections, Sb's valence shell holds 1.55 s and 3.92 p electrons, of which the p orbital along the axis of Vzz holds 1.31 electrons, and the two across it 1.31 each on average. These counts move charge from anions to cations, so they compare only between sites with like neighbours, and to about 0.03 electron. In our tests an imbalance of under 0.2 electron followed the gradient poorly. In a few test crystals an s electron was worth about −19 mm/s of shift, and a p electron +1."]}, "run_times": {"this_property": ["r²SCAN+rVV10 single point with electric field gradients, 2 runs (8 atoms): 31 s (686 k-points) and 47 s (1,458 k-points) on 16 vCPUs (AMD EPYC).", "r²SCAN+rVV10 single point (8 atoms, 324 k-points): 27 s on 16 vCPUs (AMD EPYC).", "Together these used 28 vCPU-minutes."]}}